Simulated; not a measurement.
{"material": "amorphous Si₃₁Se₆₄Te₅", "nominal_atomic_percent": {"Se": 64.0, "Si": 31.0, "Te": 5.0}, "how_its_cells_were_made": "A learned potential (a NEP) cooled 6 melts of about 100 atoms (starting temperature 1200 K) at 0.7 K/ps, under 0.3 GPa, and another, PET-MAD, annealed them. VASP, in r²SCAN+rVV10 without spin, then relaxed each glass's atoms and volume at 0 K. The melts were cooled under a load, which was chosen to bring six trial glasses near their measured densities. So fast a quench leaves more disorder than a real glass has, and the composition may really crystallise or unmix.", "cell": "Number 4 of 6. One cell's values scatter about the glass's.", "atoms_in_the_cell": {"Se": 64, "Si": 31, "Te": 5}, "structure": {"method": "A learned potential's quench, last relaxed in r²SCAN+rVV10 by our DFT code.", "cubic_cell_side_angstrom": 14.897, "positions_angstrom": {"Se": [[12.93, 14.23, 14.67], [9.75, 11.39, 8.12], [7.87, 9.43, 14.43], [0.46, 12.91, 6.33], [5.41, 4.98, 9.6], [14.74, 5.53, 5.73], [6.98, 0.56, 12.18], [2.36, 6.75, 3.37], [11.29, 13.0, 11.89], [1.51, 1.21, 10.67], [9.78, 6.24, 0.2], [4.62, 3.18, 13.33], [9.46, 14.78, 9.56], [1.88, 13.84, 7.99], [8.79, 6.67, 6.33], [10.88, 2.32, 0.93], [14.6, 8.18, 1.41], [0.25, 12.93, 11.55], [1.54, 2.04, 5.4], [8.49, 8.59, 3.12], [14.83, 7.33, 9.86], [11.14, 9.51, 5.63], [0.59, 0.15, 2.4], [10.13, 7.74, 12.0], [0.78, 11.85, 0.95], [5.7, 5.48, 4.25], [3.45, 13.01, 3.57], [3.38, 7.45, 11.63], [12.42, 12.53, 2.78], [11.8, 9.51, 14.85], [11.19, 8.06, 8.87], [7.32, 10.11, 6.09], [8.87, 14.8, 5.76], [0.07, 8.95, 6.47], [9.9, 0.42, 1.92], [1.98, 4.45, 10.61], [7.23, 3.4, 1.23], [7.08, 2.2, 7.74], [12.88, 2.66, 4.78], [1.96, 10.18, 9.57], [5.51, 0.32, 0.88], [13.17, 10.61, 9.65], [8.76, 3.48, 4.52], [8.94, 5.19, 9.6], [7.89, 11.71, 11.4], [4.51, 11.55, 0.22], [3.01, 6.99, 7.75], [11.49, 5.92, 3.68], [3.5, 3.38, 2.02], [5.0, 6.24, 0.66], [7.0, 12.18, 3.03], [9.44, 12.48, 0.18], [13.19, 14.43, 9.07], [14.23, 2.89, 8.3], [3.57, 14.42, 12.94], [5.75, 1.68, 4.28], [4.78, 9.46, 3.24], [1.68, 5.96, 14.46], [14.55, 4.34, 2.08], [6.75, 6.26, 12.67], [6.55, 13.29, 8.34], [13.18, 6.26, 13.35], [0.58, 9.41, 13.01], [7.39, 8.37, 9.52]], "Si": [[9.1, 7.2, 8.51], [6.91, 10.06, 3.86], [11.34, 7.46, 13.92], [7.97, 0.13, 7.87], [0.03, 7.5, 14.15], [3.39, 6.06, 9.81], [3.89, 13.76, 0.2], [2.15, 13.51, 1.74], [0.88, 6.22, 1.69], [4.89, 11.59, 2.46], [9.9, 10.48, 14.03], [13.1, 12.68, 10.55], [9.0, 8.74, 5.34], [14.65, 3.27, 6.1], [1.27, 8.38, 8.31], [1.49, 2.84, 9.06], [13.43, 4.77, 4.04], [8.44, 12.72, 9.46], [10.93, 10.2, 9.67], [7.1, 6.29, 10.39], [7.63, 1.8, 5.56], [5.13, 3.96, 0.51], [14.13, 13.41, 1.52], [4.09, 5.5, 2.63], [8.52, 7.41, 13.56], [0.47, 14.32, 9.73], [11.22, 13.59, 1.12], [10.07, 11.03, 11.74], [1.42, 8.55, 11.08], [5.25, 0.97, 13.59], [6.74, 3.58, 3.46]], "Te": [[1.54, 10.81, 5.51], [3.14, 2.92, 7.17], [12.16, 8.39, 3.58], [10.7, 1.98, 13.32], [8.24, 2.78, 12.53]]}}, "density": {"method": "The volume that VASP's r²SCAN+rVV10 gave after the learned potential's quench.", "known_error": "It was about 4% under the measured density in 32 chalcogenide glasses and films.", "g_per_cm3": 3.3}, "thermal_conductivity": {"method": "Calculated by the harmonic theory of Allen and Feldman, in r²SCAN+rVV10 without spin, by our plane-wave PAW DFT code. That relaxed the cell's atoms again at its volume, to 0.003 eV/Å, and found its force constants by perturbation theory, at 300 eV and Γ. They were interpolated to 4×4×4 wavevectors, with the long-ranged forces of the Born charges. A mode's diffusivity sums its couplings to the others by the heat flux, and we gave that sum's delta function a Gaussian's standard deviation of 0.49 meV, which is four spacings of the lower half of the modes. The modes have Bose–Einstein statistics, and the structure is frozen at every temperature. Anharmonicity, the long free paths of sound waves, any electrons' heat and a film's interfaces are left out.", "known_error": "It usually reads low, and it failed its check on changes. For about 35 chalcogenide glasses and films at room temperature, it gave a median of about 0.75 of the measured value, and 0.6 to 1.15 for eight in ten. Most bulk selenides read about 0.7, as did Ge₂Sb₂Te₅, the best-measured film, while one laboratory's films and two Te-rich glasses mostly read high. It followed the changes among bulk Ge–Ga–Se glasses, but among like tellurides it did worse than assuming none. Other temperatures are unchecked, and many such glasses soften or crystallise below 600 K.", "at_300_k_w_per_m_k": 0.142, "along_x_y_and_z_at_300_k_w_per_m_k": [0.159, 0.134, 0.132], "by_temperature_w_per_m_k": {"100 K": 0.111, "150 K": 0.124, "200 K": 0.132, "250 K": 0.138, "300 K": 0.142, "400 K": 0.146, "500 K": 0.148, "600 K": 0.15}}, "dielectric_response": {"method": "Perturbation theory in r²SCAN+rVV10 by our DFT code, on one shifted k-point, with the ions' part from the harmonic modes at Γ. One soft mode can dominate that part in a cell.", "known_error": "These weren't checked against measurements, and defect levels in a quenched cell's gap can inflate them. In 99 chalcogenide cells the electronic constant was a median 6% above that of a method in VASP, and the static one 9%.", "electronic_dielectric_constant": 4.48, "static_dielectric_constant": 5.53, "mean_born_charges_e": {"Se": -1.06, "Si": 2.11, "Te": 0.48}}, "run_times": ["r²SCAN+rVV10 relaxation, perturbation theory with a field and Allen–Feldman sums in our DFT code (100 atoms): 898 s on 16 vCPUs (AMD EPYC)."]}